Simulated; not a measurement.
{"formula": "Cr3(PO4)4", "space_group": "Cccm", "property": "orbital make-up of the electronic states", "method": {"name": "r²SCAN+U+rVV10 (U = 1 eV on Cr), with Löwdin's projections of the states", "program": "our DFT code", "known_error": "In our tests on eleven compounds of Cr to Ni, VASP's U, which acts on other orbitals than our DFT code's, gave the d states 1 to 9 points more of the valence edge, in one made the lowest empty state another band's, and moved the d states' centre up by up to 0.4 eV and the anion's p down by up to 0.6 in the five where those were compared, while another choice of orbitals often changes a share by 10 to 60% of itself."}, "notes": ["Our DFT code projects the states on free atoms' orbitals, made orthogonal by Löwdin's method, and our own script averages over energy, so counts and shares are approximate.", "A shell's centre is the mean energy of the middle 80% of its filled states, over all its element's atoms, and its marks are the means around their 10% and 90% points. Its count includes its share of the bonds, so a formally empty shell has one too.", "What a shell has below the lowest energy that is counted, as in the 2s bands of N, O and F, is left out, so its count can be short.", "Energies are from the Fermi level, and states are counted down to −12 eV. A shell may have gaps between its marks, so its centre is a mean and needn't be a level. Weight in a distant band can pull a mark far out, and the centre too.", "The U lowers the filled states of the shell that it acts on and raises the empty ones, so these figures depend on its size.", "Densities of states are of both spins, and are converged to about 5%, except beside narrow peaks and in dips. Those at the Fermi level are averaged over about 0.1 eV, so beside a steep edge they take in its tail.", "The rest of the states lies in shells that aren't named, such as most elements' outer s, or in no orbital, as between the atoms. Most metals' empty p shells aren't projected on, so their neighbours' counts and shares take in part of that weight.", "The remaining notes are on the crystal's structure and ground state.", "r²SCAN+U+rVV10 can choose the wrong magnetic order, or give one to a crystal that really has none."], "caution": "The crystal's structure or ground state is in some doubt; see the notes after the results.", "structure": {"cell": {"a": 6.266, "b": 18.852, "c": 10.541}, "sites": [["Cr", "4e", 0.25, 0.25, 0], ["Cr", "8h", 0, 0.1537, 0.25], ["P", "8h", 0, 0.2987, 0.25], ["P", "8l", 0.1643, 0.0863, 0], ["O", "8l", 0.1886, 0.3486, 0], ["O", "8l", 0.234, 0.4848, 0], ["O", "16m", 0.0137, 0.0937, 0.1173], ["O", "16m", 0.0358, 0.2415, 0.1406], ["O", "16m", 0.1942, 0.3431, 0.2746]], "relaxed_in": "r²SCAN+U+rVV10 (U = 1 eV on Cr)", "starting_structure": "a calculated one from the Alexandria database"}, "values": {"filled_shells": {"Cr 3d": {"electrons_per_atom": 4.0, "centre_eV": -3.15, "lower_mark_eV": -6.8, "upper_mark_eV": -0.5}, "P 3p": {"electrons_per_atom": 1.0, "centre_eV": -5.65, "lower_mark_eV": -7.2, "upper_mark_eV": -2.1}, "O 2p": {"electrons_per_atom": 4.9, "centre_eV": -3.63, "lower_mark_eV": -7.2, "upper_mark_eV": -1.1}}, "states_at_the_fermi_level_per_eV_per_atom": 0.31, "mean_states_per_eV_per_atom_in_ranges_from_the_fermi_level": {"−1.5 to 0 eV": 0.49, "−0.3 to 0 eV": 0.24, "0 to 0.3 eV": 0.15, "0 to 1.5 eV": 0.088}, "shares_at_the_fermi_level_percent": {"O 2p": 67, "Cr 3d": 30, "P 3p": 1, "the rest": 2}, "states_at_the_fermi_level_per_eV_per_atom_of_its_element": {"Cr 3d": 0.71, "P 3p": 0.01, "O 2p": 0.3}}, "ground_state": {"method": "r²SCAN+U+rVV10", "program": "our DFT code", "energy_above_hull_meV_per_atom": 141, "magnetic_order": "ferromagnetic", "kind_of_order_is_decided_in_this_method": false}, "notes_on_the_results": {"notes": ["Within 1.5 eV of the Fermi level the density of states, per eV and atom and averaged over about 0.1 eV, is highest (0.71) at the lower end of that range. Within 1.5 eV of the Fermi level it is lowest (0.000) at the upper end of that range.", "The remaining notes are on the crystal's structure and ground state.", "The crystal's relaxation began in space group C2/c with 46 atoms in the primitive cell, and ended within 0.03 Å of the higher symmetry of space group Cccm.", "The magnetic order is undecided, since the lowest states are too close to rank with confidence.", "The electrons with a U may settle in several states, and this is the lowest that a search found in this cell.", "The ground state's Fermi level lies about 0.9 eV below a gap of about 1.7 eV, with 6 holes between them for every 46 atoms.", "The crystal comes out as a metal with its U, which suits insulators: a U favours moments, and an order of charges or orbitals that would open a gap can be missed."]}, "run_times": {"this_property": ["Our DFT code, r²SCAN+U+rVV10 single point with density of states (46 atoms, 144 k-points, 847-point k-mesh for the density of states, spin-polarised): 16 min on 16 vCPUs (Intel Xeon)."]}}